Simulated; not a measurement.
{"formula": "ScAuSi", "space_group": "P-6m2", "property": "pair of antisites", "of": {"defect": "two of Au, Sc and Si on each other's sites", "charge": 0}, "method": {"name": "r²SCAN supercell, relaxed in a fixed cell", "program": "dft", "known_error": "It wasn't checked against measurement; in our tests larger cells changed it by up to 0.52 eV, and may change it by more where the two atoms aren't neighbours or leave their sites."}, "notes": ["An element's sites are numbered in the order in which the structure lists them.", "The values leave out spin–orbit coupling."], "structure": {"cell": {"a": 4.222, "c": 6.87}, "sites": [["Sc", "1a", 0, 0, 0], ["Sc", "1b", 0, 0, 0.5], ["Au", "2h", "1/3", "2/3", 0.2146], ["Si", "2i", "2/3", "1/3", 0.296]], "relaxed_in": "r²SCAN", "starting_structure": "a measured one from the Crystallography Open Database"}, "values": {"energy_to_exchange_two_nearby_atoms_eV": null}, "ground_state": {"method": "r²SCAN", "program": "dft", "energy_above_hull_meV_per_atom": 0, "magnetic_order": "none"}, "notes_on_the_results": {"notes": ["Its energy isn't settled. A pair that lies 3.67 eV above the cheapest fails a check. It seems to shift the Fermi level of so small a supercell, which can make its energy far too high. In a supercell of 48 atoms that repeats every 10.0 Å, the calculation gave 1.25 eV for the exchange of Au–Si (2.50 Å). A lone swap's energy in this crystal may be very different, so nothing here counts as a value. A learned potential (PET-OMat) gave DFT its first guess. Au–Sc1 (2.85 Å) doesn't count, since on relaxing one of the two atoms goes back to its own site.", "The remaining notes are on the crystal's structure and ground state.", "Spin–orbit coupling takes the ground state's density of states at the Fermi level from 0.12 to 0.15 per eV per atom."]}, "run_times": {"this_property": ["The learned potential PET-OMat, relaxations of a supercell with an antisite pair, 2 runs (48 atoms): 28 s (4 defect positions) and 55 s (5 defect positions) on 16 vCPUs (Intel Xeon).", "r²SCAN relaxation in a fixed cell, 9 runs (48 atoms, 16 k-points): from 24 s (4 steps) to 84 s (14 steps) on 16 vCPUs (AMD EPYC), summing to 8.1 min.", "r²SCAN single point, 16 runs (48 atoms): from 40 s (16 k-points, spin-polarised) to 3.2 min (6×6×6 k-mesh) on 16 vCPUs (AMD EPYC), summing to 20 min.", "r²SCAN single point, 2 runs (6 atoms): 9 s (128 k-points) and 33 s (1,728 k-points) on 4 vCPUs (AMD EPYC).", "Together these used 8.0 vCPU-hours.", "Its runs, timed or not, include those on the perfect crystal."]}}